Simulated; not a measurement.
{"property": "capture of carriers at a defect's level", "host": "wurtzite AlN", "formula": "AlN", "space_group": "P6_3mc", "defect": "B on a site of Al next to Ca on a site of Al", "symbol": "B_Al–Ca_Al", "level": "(0/-1)", "series": ["Capture at the levels of B_Al–Ca_Al in wurtzite AlN", "Capture at the (0/-1) level of B_Al in wurtzite AlN, alone and with a neighbouring defect", "Capture at the (0/-1) level of Ca_Al in wurtzite AlN, alone and with a neighbouring defect"], "method": "Every value is calculated by DFT, and not measured, in our plane-wave PAW DFT code. Each is under its method's name: the screened hybrid HSE06; DD-r²SCAN, which is r²SCAN with a share of 1/ε∞ = 0.236 of unscreened exact exchange; the middle-range hybrid HISS; or plain r²SCAN, whose gap is too narrow. The cell has 160 sites, on r²SCAN's lattice, with one mean-value k-point and smooth cutoffs centred on 480 eV (HSE06 and HISS) and 510 eV (DD-r²SCAN and r²SCAN). Each charge's start came from a search of many sites, shapes and spins in r²SCAN and HSE06, on an earlier build. HSE06 relaxed those starts. To find two states that a downhill path joins, one charge's structure is then given the other charge and relaxed. Each method relaxed both states at those spins, and followed each along the line through the minima, with closed shells kept unpolarised. Lower electronic states were searched for at both minima's structures, and not at the other points. The points take a looser SCF tolerance than the default, which moved a test's energy by under 0.2 meV. Where the carrier leaves its orbital on the defect, the difference of the two curves is extended as a straight line. Levels have Kumagai and Oba's correction (Phys. Rev. B 89, 195205), and count from that method's own band edges. The ions beyond the cell are added, as a second vibration that a point charge displaces, to the relaxation energies, Huang–Rhys factors, light, barriers and cross-sections. Cross-sections follow Alkauskas, Yan and Van de Walle (Phys. Rev. B 90, 075202), on each method's anharmonic curves. All take HSE06's electron–phonon coupling with the bands within 26 meV of the edge, uncorrected for the cell's charge, and a point charge's Sommerfeld factor at HSE06's harmonic mean mass. That analysis is by our own code. There is no spin–orbit coupling, dispersion term, vibrational entropy or narrowing of the gap by vibrations.", "lab_check": {"result": "This kind missed most of the marks that were set before it was compared with measurements. Only its levels passed. The figures are HSE06's, mostly for Si, Ge and GaN, and no gate oxide or silicon nitride was checked.", "levels": "Passed in HSE06 and DD-r²SCAN, and missed in the other two. 55 of 57 were found, and missed by 0.13 eV on average (10% of the gap), and by up to 0.67. DD-r²SCAN's missed by 0.13, HISS's by 0.18 and r²SCAN's by 0.28. Differences within a host missed by 0.14 eV, which is 90% of their mean size, though those over 0.2 eV had the right sign in 93% of pairs. The only three in oxides (Ga₂O₃ and ZnO) were all about 0.4 eV too shallow (34 to 71% of their depth). HSE06's gaps of GaN and AlN are 8% too narrow, and the other hybrids' 5 to 16% too wide. Oxides' gaps may be further off.", "relaxation_energies": "Missed. 20 were too large by 0.17 eV on average (53% of the measured mean), as an offset and not a factor, and the other hybrids' were larger still. In GaN about 0.07 eV of that comes from how the measured ones are defined. Changes within a host were good to 28%, and those over 0.1 eV had the right sign in 96% of pairs. Ten phonon energies were 37% too low, largely as they leave out the ions beyond the cell.", "light": "Missed. All 16 energies were too low, by 0.45 eV on average (17%; DD-r²SCAN's missed by 12% and HISS's by 11%) and by up to 1.3 in ZnO, though changes over 0.2 eV within a host all had the right sign. Ten widths in GaN were within 11% on average, but their order was unreliable.", "cross_sections": "Missed badly. 30 of 44 got a value. The 16 that release under three times their relaxation energy were off by a median factor of 10, and by up to 10⁵. The other 14 were off by a median factor of about 6,000, and by up to 10¹⁰ or more, nearly all too low, as were all 7 at attractive centres.", "barriers": "Missed. The cross-sections' own had a value for only 11, which missed by 0.02 eV on average, or as much as their size. Of the 16 classical barriers on the curves, 8 were under 0.1 eV, and the rest were 0.12 to 2.3 eV. So a high barrier or a small cross-section here doesn't show that the real capture is slow."}, "known_error": "A random sample, of 69 levels of 25 defects, was repeated in HSE06 in a cell about twice as large, at one k-point. In gaps over 2 eV the levels moved by 0.3% of the gap on average, the relaxation energies by 1.5% of their mean and the barriers by 5% of theirs. In narrower gaps those were 1.3%, 7% and 27%, the last mostly in a few cases. Cross-sections typically moved under twofold, but at worst by over 10⁵ (in Ge). By the later, fuller set of those repeats, about one in nine distances between the minima, and one in seven Huang–Rhys factors, moved by 10% or more. Searching 26 crossings in all coordinates changed their barriers by about 20% of their mean, and lowered 5 by over 0.1 eV. In a small cell, VASP's HSE06 repeated 172 sums of the two relaxation energies to 0.3% of their mean in the wider gaps, and to 0.5% in the narrower. In one more it ended in another electronic state, and was 55% higher. A barrier that rests on an extended curve is rough. Searching 61 defects again, with three times the random moves, found a lower state at 7 of their 183 stable charges (4%).", "definitions": "Q is the mass-weighted distance along the straight line from the higher charge's minimum (x = 0) to the lower's (x = 1). A charge's relaxation energy is its energy at the other's structure above its own minimum. Its phonon energy is from the cell's curvature along Q about that minimum, and its Huang–Rhys factor counts the phonons in its relaxation. A barrier on the curves is the least classical energy at which the two states meet, with the carrier at its band's edge. Tunnelling or a crossing off the line can make a real activation energy far lower, and a repulsive centre's field adds to it. Marcus's is (released − λ)²/4λ, for the mean relaxation energy λ, where the two are within twofold. A capture is inverted if it releases more than the final charge's relaxation energy. Light's energies are vertical ones, between the level and that band's edge. They're given where they lie in the gap and both charges keep the carrier on the defect, and don't show that it glows. A width is at half height, for a Gaussian. It takes one vibration along the line for all those in the cell, and so is narrower than they would give wherever soft and stiff ones both take part. A cross-section is for direct capture by many phonons alone, into one final structure, and is the coefficient over √(3kT/m), with the density-of-states mass. It leaves out capture through excited or hydrogen-like states, other vibrations, Auger capture and light, so a real one can be far larger. The carrier is taken to be in its band, though many oxides trap holes by themselves. A host's atom between the sites, with an empty site beside it, has sometimes just swung aside by about 1 Å, with its bonds whole. A small v is a vacancy.", "notes_with_values_in_HSE06_unless_they_name_another_method": ["Some of these results are doubtful; see the notes after them."], "band_gap_eV": {"HSE06": 5.59, "DD-r²SCAN": 6.65, "HISS": 6.62, "r²SCAN": 4.91}, "level_above_valence_band_eV": {"HSE06": 1.54, "DD-r²SCAN": 2.13, "HISS": 2.08, "r²SCAN": 1.02}, "distance_between_the_minima_u½Å": {"HSE06": 1.61, "DD-r²SCAN": 1.59, "HISS": 1.61, "r²SCAN": 1.49}, "longest_move_of_an_atom_Å": {"HSE06": 0.19, "DD-r²SCAN": 0.17, "HISS": 0.17, "r²SCAN": 0.18}, "part_of_each_relaxation_energy_from_ions_beyond_the_cell_eV": 0.2, "states": [{"charge": 0, "net_spin_μB": 1, "structure_in_HSE06": "One B lies 0.65 Å from a 4-fold site of Al, with 3 N at 1.44 to 1.54 Å. One Ca lies on a 4-fold site of Al, with 4 N at 2.19 to 2.26 Å. Those two atoms are 3.18 Å apart.", "relaxation_energy_eV": {"HSE06": 0.84, "DD-r²SCAN": 0.92, "HISS": 0.97, "r²SCAN": 0.62}, "phonon_energy_meV": {"HSE06": 47, "DD-r²SCAN": 49, "HISS": 50, "r²SCAN": 46}, "Huang_Rhys_factor": {"HSE06": 15.0, "DD-r²SCAN": 16.0, "HISS": 17.0, "r²SCAN": 11.0}}, {"charge": -1, "net_spin_μB": 0, "structure_in_HSE06": "One B lies 0.57 Å from a 4-fold site of Al, with 3 N at 1.45 to 1.56 Å. One Ca lies on a 4-fold site of Al, with 5 N at 2.19 to 2.77 Å. Those two atoms are 3.05 Å apart.", "relaxation_energy_eV": {"HSE06": 0.92, "DD-r²SCAN": 0.96, "HISS": 0.99, "r²SCAN": 0.84}, "phonon_energy_meV": {"HSE06": 49, "DD-r²SCAN": 51, "HISS": 52, "r²SCAN": 50}, "Huang_Rhys_factor": {"HSE06": 16.0, "DD-r²SCAN": 17.0, "HISS": 17.0, "r²SCAN": 15.0}}], "electron_capture": {"reaction": "B_Al–Ca_Al(0) + e⁻ → B_Al–Ca_Al(-1)", "centre": "neutral", "energy_released_eV": {"HSE06": 4.05, "DD-r²SCAN": 4.52, "HISS": 4.54, "r²SCAN": 3.88}, "barrier_on_the_curves_eV": {"HSE06": "over 2.5", "DD-r²SCAN": "over 2.5", "HISS": "over 2.5", "r²SCAN": "over 2.5"}, "Marcus's_barrier_eV": {"HSE06": "over 2.5", "DD-r²SCAN": "over 2.5", "HISS": "over 2.5", "r²SCAN": "over 2.5"}, "emitted_light_eV": {"HSE06": 3.13, "DD-r²SCAN": 3.57, "HISS": 3.54, "r²SCAN": 3.04}, "its_width_at_0_K_eV": {"HSE06": 0.56, "DD-r²SCAN": 0.57, "HISS": 0.58, "r²SCAN": 0.55}, "absorbed_light_that_frees_the_carrier_eV": {"HSE06": 4.89, "DD-r²SCAN": 5.44, "HISS": 5.51, "r²SCAN": 4.5}, "doubts_on_the_cross_section": "In HSE06 the capture releases over three times its relaxation energy, where one vibration gives far too little, and other routes usually take over.", "direct_multiphonon_cross_section_at_300_K_cm²": {"HSE06": "under 1e-24", "DD-r²SCAN": "under 1e-24", "HISS": "under 1e-24", "r²SCAN": "under 1e-24"}, "in_HSE06": {"coupling_eV_per_u½Å": 0.022, "coupling_taken_at": "B_Al–Ca_Al(-1)", "Sommerfeld_factor_at_300_K": 1.0}}, "hole_capture": {"reaction": "B_Al–Ca_Al(-1) + h⁺ → B_Al–Ca_Al(0)", "centre": "attractive", "energy_released_eV": {"HSE06": 1.54, "DD-r²SCAN": 2.13, "HISS": 2.08, "r²SCAN": 1.02}, "barrier_rests_on_an_extended_curve_in": "HSE06, DD-r²SCAN and HISS", "Marcus's_barrier_eV": {"HSE06": 0.13, "DD-r²SCAN": 0.38, "HISS": 0.31, "r²SCAN": 0.03}, "emitted_light_eV": {"HSE06": 0.7, "DD-r²SCAN": 1.21, "HISS": 1.11, "r²SCAN": 0.4}, "its_width_at_0_K_eV": {"HSE06": 0.49, "DD-r²SCAN": 0.55, "HISS": 0.57}, "absorbed_light_that_frees_the_carrier_eV": {"HSE06": 2.46, "DD-r²SCAN": 3.08, "HISS": 3.07, "r²SCAN": 1.86}, "doubts_on_the_cross_section": "With the coupling at B_Al–Ca_Al(-1) instead, HSE06 gives 6.4e-18 cm². An attractive centre often captures much faster through its hydrogen-like states.", "direct_multiphonon_cross_section_at_300_K_cm²": {"HSE06": 3.1e-15, "DD-r²SCAN": 3.5e-17, "HISS": 1.2e-16, "r²SCAN": 1.3e-14}, "its_range_among_the_hybrids_in_decades": 1.9, "in_HSE06": {"coupling_eV_per_u½Å": 0.029, "coupling_taken_at": "B_Al–Ca_Al(0)", "Sommerfeld_factor_at_300_K": 16.0, "coefficient_at_300_K_cm³_per_s": 2.9e-08, "cross_section_cm²": {"150 K": 4.2e-15, "450 K": 3.3e-15}, "its_activation_energy_near_300_K_eV": 0.0}}, "agreement_between_methods": {"the_level_lies": {"in the gap's lower half": "HSE06, DD-r²SCAN, HISS and r²SCAN"}, "the_lower_barrier_on_the_curves_is": {"the hole's": "HSE06, DD-r²SCAN, HISS and r²SCAN"}, "the_electron's_capture_is": {"inverted": "HSE06, DD-r²SCAN, HISS and r²SCAN"}, "the_hole's_capture_is": {"inverted": "HSE06, DD-r²SCAN, HISS and r²SCAN"}, "range_of_λ_among_the_hybrids_as_percent_of_its_mean": 11}, "atoms_in_HSE06": {"orbital_that_takes_the_carrier": "By Löwdin's projections at x = 0.5 and one k-point, which can make like atoms differ, it has 69% on N7 (mostly p), and 3% on the half of the atoms that is furthest from the defect.", "bonds_and_near_distances_that_change_most_Å_from_0_to_-1": ["N7–Ca1 3.004 → 2.770", "Al3–N7 1.922 → 1.856", "N6–Ca1 2.264 → 2.325", "N7–Al2 1.906 → 1.846", "Al1–N7 1.907 → 1.847", "Al3–N9 1.879 → 1.918"], "columns": "atom | place at x = 0, in Å from the defect's middle | move to x = 1, in Å | moments at x = 0 and 1, in μB | Bader charges likewise", "nearest_atoms": ["B1 | 0.99 0.58 -1.10 | -0.07 -0.04 -0.01 | 0.01 0.00 | 2.22 2.22", "Ca1 | -0.99 -0.58 1.10 | 0.00 0.00 -0.11 | 0.01 0.00 | 1.46 1.46", "N1 | 0.83 0.48 0.32 | 0.03 0.02 0.01 | 0.02 0.00 | -2.34 -2.36", "N2 | 0.55 1.88 -1.79 | 0.00 0.01 0.00 | 0.01 0.00 | -2.42 -2.42", "N3 | 1.89 -0.46 -1.79 | 0.01 0.00 0.00 | 0.01 0.00 | -2.41 -2.42", "N4 | -2.88 0.40 0.58 | -0.02 0.01 -0.01 | 0.00 0.00 | -2.39 -2.40", "N5 | -1.11 -2.71 0.58 | -0.01 -0.02 -0.01 | 0.00 0.00 | -2.40 -2.40", "N6 | -1.10 -0.63 3.36 | 0.00 0.00 -0.05 | 0.00 0.00 | -2.40 -2.41", "N7 | -1.37 -0.79 -1.87 | 0.14 0.08 0.10 | 0.71 0.00 | -1.76 -2.38", "Al1 | -1.13 -2.58 -1.24 | -0.02 0.09 -0.03 | 0.03 0.00 | 2.48 2.48", "Al2 | -2.79 0.31 -1.24 | 0.07 -0.06 -0.03 | 0.03 0.00 | 2.48 2.48", "Al3 | -1.14 -0.65 -3.77 | 0.01 0.01 0.15 | 0.03 0.00 | 2.48 2.48", "N8 | -4.26 -0.66 -1.87 | -0.02 0.00 0.01 | 0.04 0.00 | -2.46 -2.49", "N9 | -2.68 0.26 -4.34 | 0.01 -0.01 0.02 | 0.01 0.00 | -2.48 -2.48"]}, "curves_in_HSE06": {"columns": "x | Q in u½Å | the cell's energy in eV above its own minimum, of B_Al–Ca_Al(0) | of B_Al–Ca_Al(-1). Brackets mark a point that the curve leaves out, as one charge's electrons are changing their state there or before it, and a dash one that wasn't obtained.", "points": ["-1.94 | -3.12 | 2.592 | 5.736", "-1.42 | -2.28 | 1.395 | 3.970", "-0.93 | -1.49 | 0.599 | 2.574", "-0.45 | -0.73 | 0.143 | 1.490", "0.00 | 0.00 | 0.000 | 0.717", "0.25 | 0.40 | 0.043 | 0.407", "0.50 | 0.80 | 0.170 | 0.182", "0.75 | 1.20 | 0.374 | 0.046", "1.00 | 1.61 | 0.639 | 0.000", "1.44 | 2.31 | (1.072) | 0.143", "1.89 | 3.04 | – | 0.605", "2.35 | 3.78 | – | 1.406", "2.83 | 4.54 | – | 2.608"]}, "host_crystal": {"primitive_cell_Å": ["3.1071 0.0000 0.0000", "-1.5536 2.6908 0.0000", "0.0000 0.0000 4.9789"], "supercell_matrix": [[-4, 0, 0], [1, -2, 2], [2, 5, 0]], "nearest_image_Å": 12.4, "means_over_directions_in_r²SCAN": {"optical_permittivity": 4.24, "static_permittivity": 8.23, "mean_longitudinal_optical_phonon_meV": 113}, "masses_of_one_band_and_valley_in_HSE06": {"electron": {"density_of_states": 0.3, "harmonic_mean": 0.3}, "hole": {"density_of_states": 1.6, "harmonic_mean": 0.64}}}, "notes_on_the_results": {"notes_with_values_in_HSE06_unless_they_name_another_method": ["In r²SCAN the carrier moves to other atoms on the way to the valence band, and the curves follow it. Its first orbital might give a lower barrier."]}, "run_times": ["HSE06 relaxation and search for lower electronic states in our DFT code, 3 runs (160 atoms): 17 to 21 s each on one H100.", "HSE06 in our DFT code: both charges' relaxations, the points of both curves, and the searches for lower electronic states (160 atoms): 108 s on one H100.", "HSE06 relaxation of the perfect supercell, and band edges in the primitive cell, in our DFT code (160 atoms): 16 s on one H200.", "HSE06 electron–phonon couplings with the band edges in our DFT code (160 atoms): 85 s on one H100.", "DD-r²SCAN in our DFT code: both charges' relaxations, the points of both curves, and the searches for lower electronic states (160 atoms): 186 s on one H100.", "DD-r²SCAN relaxation of the perfect supercell, and band edges in the primitive cell, in our DFT code (160 atoms): 17 s on one H200.", "HISS in our DFT code: both charges' relaxations, the points of both curves, and the searches for lower electronic states (160 atoms): 168 s on one H100.", "HISS relaxation of the perfect supercell, and band edges in the primitive cell, in our DFT code (160 atoms): 34 s on one H200.", "r²SCAN in our DFT code: both charges' relaxations, the points of both curves, and the searches for lower electronic states (160 atoms): 490 s on 32 vCPUs (AMD EPYC 9755).", "r²SCAN relaxation of the perfect supercell, and band edges in the primitive cell, in our DFT code (160 atoms): 12 s on one H200."]}